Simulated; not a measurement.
{"material": "amorphous SiO₂/largely crystalline HfO₂ with an oxide layer of 75% Nb and 25% Zr", "family": "dipole layers between amorphous silica and largely crystalline hafnia", "design": {"dopant": "Nb", "codopant": "Zr", "share": 25}, "added_cations_1e14_per_cm2": {"Nb": 5.44, "Zr": 1.81}, "method": "Learned potentials made this structure. NEP89 quenched the two films, and PET-MAD relaxed them, and then, with every mass set to 25 u, melted the middle of the stack at 5000 K, held it at 3200 K for 4.5 ps, cooled it to 1400 K in 9 ps and then to 100 K, and relaxed it. r²SCAN at 500 eV (PAW, Γ point, dipole correction) then relaxed it for up to 12 steps, towards 0.12 eV/Å. Atoms tagged 0 stayed where the potentials put them, and those tagged 2 moved as one body. The undoped stacks' and crystalline oxides' values were calculated beforehand in the DFT code, with the same PAW files. A threshold shift is the vacuum step of a blank, which is the same stack with a layer of HfO₂, less this stack's.", "check_against_measurements": "This method missed its check: for six elements, differences between mean shifts were 0.32 V off, where 0.25 was allowed and predicting no change gives 0.44. That supports a large change's direction, and not its size. The other quantities are unchecked. No measured shift was compared for Nb. No measured shift was compared for Zr.", "limits": "There is no silicon channel, gate metal or fixed charge, and the layer was put at the interface by hand. The potentials have no explicit long-range electrostatics. PET-MAD's energies favour large dipoles more than r²SCAN's do, so it probably exaggerates differences between layers. The slab's free faces can set its gap. The melt's height is fixed by an assumed volume for each oxide, which the added thickness mostly repeats.", "note": "This is one small glass. Its step scatters from glass to glass by 0.6 to 1.2 V, depending on the layer, so only the mean of many is a prediction. A state's shares are as the DFT code divides it among the atoms, and another division would give other shares.", "zero_of_the_shifts": "The blank only adds HfO₂ to HfO₂, which should shift nothing, yet its vacuum step lies 0.26 ± 0.05 V from that of the stack with no layer, for an unknown cause. So the zero of these shifts is unsure by about that much, and those from the blank were mostly more negative than the measured ones. This layer's mean shift is negative from the blank and positive from the stack with no layer, so the calculation doesn't show which way it moves a threshold.", "threshold_shift_of_all_cells_V": {"mean": -0.156, "standard_error": 0.06, "cells": 126, "mean_from_the_stack_with_no_layer": 0.112}, "r2SCAN": {"vacuum_step_hafnia_less_silica_eV": -1.597, "slab_gap_eV": 2.836, "highest_filled_state_shares": {"O": 0.95, "Si": 0.02, "Hf": 0.02, "Nb": 0.0, "Zr": 0.0}, "lowest_empty_state_shares": {"O": 0.32, "Si": 0.0, "Hf": 0.04, "Nb": 0.63, "Zr": 0.01}, "threshold_shift_V": 0.306, "largest_force_left_eV_per_angstrom": 0.074, "dopants": {"Nb": {"effective_coordination_number": 5.03, "oxygen_bond_angstrom": 1.95, "share_of_its_oxygens_on_Si": 0.03, "share_of_its_oxygens_on_Hf": 0.93}, "Zr": {"effective_coordination_number": 5.29, "oxygen_bond_angstrom": 2.072, "share_of_its_oxygens_on_Si": 0.0, "share_of_its_oxygens_on_Hf": 0.9}}, "Si_O_Si_bridges": 44, "oxygens_on_one_Si": 8, "O_O_bonds": 0}, "structure_from_the_learned_potentials": {"cell_angstrom": [10.5, 10.5, 30.0], "elements": "O Si O Si O O O Si Si Si Si O O O O O O O Si O O O O O O O O Si Si O O O Si Si Si Si O O O O O Si O Si Si O O Si O O O Si Si Si O O Si O O O O O O O O O O Si Si O O Si O O O Hf Hf O O O O Hf Hf O O Hf O O O Hf Hf O Hf O O O O O O Hf Hf Hf O Hf Hf O O O O O O O O O Hf Hf Hf O O O O Hf Hf O O O Hf O O Hf O Hf Hf O Hf O O O O Hf O O O O O O O O O O O Nb O O O O Nb O Nb O Nb Zr O O Nb Zr O O O O Nb", "tags": "000111001000100001110011001000101100001100001110000111111100111110111110122111221122221221111121112222111211111111122221222222111121212122122222111111111111111111111111111", "positions_angstrom": [[5.39, 8.342, 5.987], [2.246, 3.444, 6.071], [2.34, 6.485, 8.055], [2.491, 9.19, 11.505], [9.089, 5.261, 10.777], [5.839, 8.749, 13.432], [1.194, 2.421, 5.353], [0.856, 8.887, 6.569], [7.932, 4.293, 10.216], [4.861, 2.137, 6.685], [2.404, 6.354, 6.426], [0.125, 1.775, 7.678], [9.577, 9.237, 10.656], [1.341, 10.381, 6.132], [5.27, 7.155, 8.302], [6.27, 3.005, 6.697], [5.158, 4.375, 8.546], [3.492, 2.903, 10.415], [2.489, 1.715, 10.932], [5.264, 6.443, 12.394], [3.773, 2.955, 5.778], [7.704, 4.504, 8.581], [9.784, 7.35, 12.619], [5.716, 0.715, 15.173], [3.962, 6.274, 6.057], [1.108, 8.76, 8.167], [2.434, 8.213, 10.212], [6.443, 4.4, 7.55], [5.823, 9.786, 6.6], [7.312, 9.922, 6.012], [7.515, 0.234, 10.508], [1.628, 7.661, 5.831], [6.408, 5.352, 12.678], [7.184, 1.723, 11.028], [0.986, 2.712, 8.658], [5.941, 8.342, 9.158], [6.418, 5.698, 6.558], [5.719, 9.681, 8.229], [3.028, 0.213, 11.198], [1.069, 9.295, 12.253], [4.353, 1.982, 8.236], [0.433, 1.247, 6.175], [5.031, 0.62, 6.127], [8.786, 10.09, 6.564], [10.01, 8.888, 12.184], [5.354, 8.443, 10.671], [3.505, 8.458, 12.513], [1.553, 7.498, 9.068], [9.752, 8.802, 6.301], [9.444, 0.815, 5.712], [1.853, 4.984, 5.736], [2.005, 3.956, 12.534], [0.124, 5.156, 10.341], [5.045, 8.028, 12.229], [9.241, 9.79, 13.326], [1.791, 2.364, 12.25], [9.239, 6.249, 13.715], [5.944, 2.31, 10.186], [0.121, 3.906, 9.305], [8.699, 10.322, 8.18], [7.554, 8.285, 9.351], [6.704, 4.716, 11.211], [2.183, 1.064, 17.184], [0.398, 6.608, 9.71], [1.406, 1.625, 9.76], [2.088, 3.343, 7.67], [1.188, 4.893, 11.521], [8.379, 9.67, 9.643], [4.741, 3.002, 9.398], [8.36, 2.76, 10.577], [2.309, 4.735, 16.711], [5.295, 6.881, 6.7], [8.955, 3.173, 18.666], [7.78, 0.635, 24.643], [7.451, 9.385, 22.829], [0.504, 5.058, 15.481], [1.768, 9.518, 17.038], [8.827, 4.069, 20.942], [10.22, 0.64, 24.592], [4.923, 9.391, 22.633], [3.647, 7.625, 20.683], [7.145, 0.386, 19.046], [1.089, 4.135, 23.118], [2.529, 4.134, 24.645], [4.97, 7.64, 24.592], [8.925, 5.885, 24.218], [3.614, 2.349, 18.669], [7.779, 4.135, 24.647], [2.202, 2.385, 22.83], [2.13, 0.834, 19.366], [5.592, 9.196, 15.33], [7.609, 9.159, 15.7], [4.629, 5.922, 20.51], [3.555, 0.746, 20.782], [2.53, 0.634, 24.644], [10.266, 3.447, 16.275], [6.468, 2.518, 19.168], [3.546, 4.097, 20.529], [7.452, 2.386, 22.831], [3.674, 5.884, 24.219], [3.675, 9.383, 24.218], [6.339, 4.136, 23.12], [0.78, 4.255, 21.028], [7.403, 4.293, 19.516], [4.498, 9.368, 20.419], [2.202, 9.385, 22.83], [8.701, 6.016, 19.193], [8.78, 7.65, 20.997], [8.876, 0.985, 20.287], [6.253, 5.979, 19.112], [6.051, 4.186, 21.026], [5.517, 0.625, 17.758], [0.772, 0.671, 20.998], [3.665, 5.74, 18.687], [4.829, 2.409, 20.458], [1.088, 0.635, 23.119], [8.925, 2.386, 24.22], [10.22, 4.14, 24.589], [10.174, 2.392, 22.634], [0.695, 9.817, 18.8], [7.78, 7.635, 24.644], [1.089, 7.635, 23.116], [8.925, 9.385, 24.219], [2.529, 7.634, 24.642], [10.173, 9.394, 22.633], [10.173, 5.894, 22.633], [10.062, 9.412, 20.444], [0.112, 9.907, 15.913], [1.929, 7.612, 16.64], [3.864, 4.35, 14.554], [2.202, 5.884, 22.83], [6.581, 2.334, 14.482], [6.339, 7.635, 23.118], [8.507, 9.196, 19.109], [6.338, 0.634, 23.118], [3.611, 10.005, 15.911], [7.452, 5.884, 22.832], [10.22, 7.64, 24.589], [0.77, 5.618, 18.979], [3.674, 2.384, 24.22], [4.924, 2.391, 22.636], [4.969, 4.139, 24.591], [4.97, 0.637, 24.59], [4.923, 5.894, 22.635], [6.158, 7.517, 21.067], [3.234, 9.679, 18.752], [4.474, 2.766, 15.659], [0.892, 2.528, 19.203], [0.696, 7.614, 20.882], [6.087, 0.581, 20.861], [7.223, 3.392, 16.241], [9.978, 2.525, 20.514], [7.647, 6.089, 13.421], [9.958, 4.804, 13.717], [6.888, 1.771, 12.615], [3.575, 4.286, 12.594], [7.44, 7.592, 19.666], [6.104, 9.059, 19.158], [4.112, 1.201, 16.753], [4.117, 6.141, 15.078], [10.244, 5.95, 20.497], [2.279, 4.228, 18.806], [5.156, 7.918, 16.75], [8.424, 0.794, 17.385], [8.728, 2.576, 16.865], [3.628, 6.689, 16.909], [5.887, 4.192, 13.758], [9.771, 6.675, 15.224], [8.502, 1.575, 14.934], [1.803, 4.193, 14.167], [8.984, 10.219, 15.147]]}, "structure_after_r2SCAN": {"cell_angstrom": [10.5, 10.5, 30.0], "elements": "O Si O Si O O O Si Si Si Si O O O O O O O Si O O O O O O O O Si Si O O O Si Si Si Si O O O O O Si O Si Si O O Si O O O Si Si Si O O Si O O O O O O O O O O Si Si O O Si O O O Hf Hf O O O O Hf Hf O O Hf O O O Hf Hf O Hf O O O O O O Hf Hf Hf O Hf Hf O O O O O O O O O Hf Hf Hf O O O O Hf Hf O O O Hf O O Hf O Hf Hf O Hf O O O O Hf O O O O O O O O O O O Nb O O O O Nb O Nb O Nb Zr O O Nb Zr O O O O Nb", "tags": "000111001000100001110011001000101100001100001110000111111100111110111110122111221122221221111121112222111211111111122221222222111121212122122222111111111111111111111111111", "positions_angstrom": [[5.39, 8.342, 5.987], [2.246, 3.444, 6.071], [2.34, 6.485, 8.055], [2.541, 9.255, 11.465], [9.145, 5.254, 10.798], [5.933, 8.954, 13.292], [1.194, 2.421, 5.353], [0.856, 8.887, 6.569], [7.982, 4.313, 10.197], [4.861, 2.137, 6.685], [2.404, 6.354, 6.426], [0.125, 1.775, 7.678], [9.641, 9.326, 10.576], [1.341, 10.381, 6.132], [5.27, 7.155, 8.302], [6.27, 3.005, 6.697], [5.158, 4.375, 8.546], [3.496, 2.955, 10.386], [2.526, 1.752, 10.923], [5.364, 6.596, 12.285], [3.773, 2.955, 5.778], [7.704, 4.504, 8.581], [9.87, 7.537, 12.551], [5.89, 0.976, 15.104], [3.962, 6.274, 6.057], [1.108, 8.76, 8.167], [2.423, 8.213, 10.226], [6.443, 4.4, 7.55], [5.823, 9.786, 6.6], [7.312, 9.922, 6.012], [7.516, 0.25, 10.518], [1.628, 7.661, 5.831], [6.51, 5.523, 12.581], [7.202, 1.754, 10.998], [0.986, 2.712, 8.658], [5.941, 8.342, 9.158], [6.418, 5.698, 6.558], [5.719, 9.681, 8.229], [3.112, 0.26, 11.133], [1.131, 9.471, 12.209], [4.353, 1.982, 8.236], [0.433, 1.247, 6.175], [5.031, 0.62, 6.127], [8.786, 10.09, 6.564], [10.076, 9.065, 12.112], [5.296, 8.565, 10.615], [3.536, 8.538, 12.509], [1.553, 7.498, 9.068], [9.752, 8.802, 6.301], [9.444, 0.815, 5.712], [1.853, 4.984, 5.736], [2.153, 4.031, 12.456], [0.168, 5.165, 10.321], [5.08, 8.166, 12.178], [9.294, 10.017, 13.197], [1.905, 2.426, 12.271], [9.327, 6.446, 13.64], [5.955, 2.33, 10.167], [0.121, 3.906, 9.305], [8.699, 10.322, 8.18], [7.55, 8.293, 9.395], [6.756, 4.79, 11.158], [2.373, 1.44, 16.943], [0.378, 6.62, 9.677], [1.4, 1.654, 9.792], [2.088, 3.343, 7.67], [1.318, 4.923, 11.417], [8.373, 9.694, 9.637], [4.752, 3.01, 9.384], [8.386, 2.774, 10.546], [2.565, 5.093, 16.484], [5.295, 6.881, 6.7], [9.18, 3.538, 18.45], [8.006, 1.092, 24.372], [7.678, 9.842, 22.558], [0.694, 5.371, 15.342], [1.937, 9.898, 16.777], [9.08, 4.534, 20.676], [10.447, 1.096, 24.321], [5.15, 9.848, 22.362], [3.9, 8.082, 20.415], [7.397, 0.807, 18.841], [1.316, 4.592, 22.847], [2.755, 4.59, 24.374], [5.196, 8.096, 24.32], [9.152, 6.342, 23.947], [3.801, 2.778, 18.446], [8.006, 4.592, 24.376], [2.429, 2.842, 22.559], [2.352, 1.248, 19.12], [5.766, 9.454, 15.178], [7.774, 9.463, 15.579], [4.882, 6.38, 20.24], [3.782, 1.19, 20.539], [2.756, 1.091, 24.373], [10.538, 3.732, 16.127], [6.704, 2.954, 18.942], [3.785, 4.532, 20.326], [7.678, 2.843, 22.56], [3.901, 6.341, 23.948], [3.902, 9.84, 23.947], [6.566, 4.593, 22.848], [1.044, 4.694, 20.727], [7.636, 4.729, 19.252], [4.734, 9.825, 20.158], [2.428, 9.842, 22.559], [8.944, 6.443, 18.914], [9.019, 8.065, 20.721], [9.11, 1.399, 20.079], [6.492, 6.418, 18.832], [6.293, 4.652, 20.754], [5.73, 1.053, 17.65], [1.004, 1.108, 20.736], [3.87, 6.145, 18.469], [5.058, 2.843, 20.2], [1.315, 1.092, 22.848], [9.152, 2.842, 23.949], [10.447, 4.597, 24.317], [10.401, 2.849, 22.363], [0.941, 10.208, 18.566], [8.007, 8.092, 24.373], [1.316, 8.092, 22.845], [9.151, 9.842, 23.948], [2.756, 8.09, 24.371], [10.4, 9.851, 22.361], [10.4, 6.35, 22.362], [10.294, 9.847, 20.191], [0.28, 10.245, 15.672], [2.092, 7.988, 16.397], [3.967, 4.631, 14.478], [2.428, 6.34, 22.559], [6.701, 2.611, 14.387], [6.566, 8.092, 22.847], [8.753, 9.623, 18.863], [6.565, 1.091, 22.847], [3.802, 10.29, 15.734], [7.679, 6.341, 22.561], [10.447, 8.097, 24.318], [0.996, 6.074, 18.691], [3.901, 2.841, 23.949], [5.151, 2.847, 22.365], [5.196, 4.596, 24.32], [5.197, 1.093, 24.319], [5.15, 6.35, 22.363], [6.412, 7.941, 20.798], [3.491, 10.142, 18.49], [4.683, 3.049, 15.514], [1.109, 2.945, 18.944], [0.937, 8.053, 20.62], [6.317, 1.031, 20.626], [7.444, 3.765, 16.059], [10.196, 2.964, 20.242], [7.751, 6.26, 13.308], [10.108, 5.038, 13.618], [6.91, 1.879, 12.577], [3.718, 4.381, 12.515], [7.677, 8.02, 19.389], [6.355, 9.495, 18.924], [4.316, 1.492, 16.594], [4.298, 6.46, 14.846], [10.469, 6.402, 20.207], [2.502, 4.635, 18.682], [5.342, 8.212, 16.608], [8.66, 1.146, 17.158], [8.949, 2.93, 16.639], [3.772, 7.035, 16.664], [5.99, 4.42, 13.686], [9.825, 6.882, 15.151], [8.673, 1.915, 14.734], [1.932, 4.397, 14.056], [9.114, 10.553, 14.992]]}, "run_times": ["melt and quench of 2 cells with the learned potential PET-MAD, 64 runs (171 atoms): 4,089 to 6,558 s each on 4 vCPUs (AMD EPYC).", "r²SCAN relaxation, 128 runs (171 atoms): 105 to 1,025 s each on 16 vCPUs (AMD EPYC, Intel Xeon).", "HSE06 single point, 4 runs (171 atoms): 503 to 756 s each on 16 vCPUs (AMD EPYC)."]}